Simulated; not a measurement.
{"property": "core-level binding energies and their shifts (XPS)", "surface": "bare bixbyite In₂O₃(111)", "species": "MoF6 (molybdenum hexafluoride), after a reaction on the surface. It is split into F5MoO (with O from the slab, bonded to the surface's In) and F (bonded to the surface's In). Within the adsorbate 1 Mo–F bond opened. Within the slab 3 In–O bonds opened.", "structure_from": "r²SCAN+rVV10 in our DFT code relaxed it, after a search with a learned potential. That search was for the whole adsorbate and met this product on the way, so other products may lie lower, and the barrier to it wasn't calculated. In that functional it lies at -3.91 eV from the clean slab and the free adsorbate.", "series": ["Core levels of the products of the adsorption of compounds of Mo on bare bixbyite In₂O₃(111), changing the ligands", "Core levels of the products of the adsorption of the compounds MF6 on bare bixbyite In₂O₃(111), changing the central atom M", "Core levels of the products of the adsorption of MoF6 on bare oxides, changing the oxide", "Core levels of the products of the adsorption of MoF6 on bixbyite In₂O₃(111), changing how the surface is ended"], "slab": "The slab was cut from the bulk crystal, with 3 trilayers, of which the lowest is held. Its back is bare and relaxed. Here its cell has 72 O, 48 In, Mo and 6 F in all, on 1.78 nm², which makes 0.56 of the added species per nm².", "definition": "A binding energy is the energy that takes one electron out of that atom's core shell, with the other electrons relaxed and the nuclei held, as in the main line of an X-ray photoelectron spectrum (XPS). It counts from the clean face's vacuum level, with the substrate's own lines held where they are on the clean face, as spectra are aligned in practice. A measured spectrum counts from the sample's Fermi level, and so lies several eV lower, so it's the distances between the lines here, the substrate's included, that compare with one. A shift is this line less the other, so that a positive one is a higher binding energy. Its initial-state part is the change in the depth of the shell's Kohn–Sham level without a hole, and its final-state part is the rest, which is negative where the hole is better screened. Satellites, multiplets and vibrations are left out.", "method": "Plane-wave PAW DFT in VASP 6.6.1, in r²SCAN, HSE06 and PBEsol, all on that one structure, with a cutoff of 450 eV, real-space projectors, Gaussian smearing of 0.05 eV, the Γ point, and the Coulomb kernel cut off across the vacuum. The PAW files are O, In_d, Mo_sv and F. Each energy is the difference of two self-consistent total energies, with and without the hole (ΔSCF). The hole is spherical and has no spin, and the rest of the core is frozen. The runs have no spin. The electron leaves the slab. Our own classical correction turns the thin slab, with a hole in every cell, into a thick solid with one hole. It treats the hole as a charge in a layered dielectric (after Komsa and Pasquarello, Phys. Rev. Lett. 110, 095505, 2013), whose permittivity is the slab's own answer to a field in r²SCAN. With a hole the bands' fillings are held, with few or no empty bands, so VASP's warnings of too few bands and of their order are expected. The energy is minimised until a step gains under 3 meV, or for at most 16 steps (twice, if those still gain over 30), in PBEsol from the ground state's orbitals, and then in each other functional from the last one's. That aims at the state which grows out of the ground state, though where the hole pulls an empty level down, electrons can drift into it. Charges are Bader's, from critic2, and count the hole's own. They're only a rough guide to a shift, since a hole makes its atom's basin swell, and the border between two atoms of one element moves easily. So a species' gain of Bader electrons overstates what the hole draws from the slab, most of all where its atom is bonded to the surface. A bond here is a distance within about 0.4 Å of the sum of two covalent radii.", "scale": "", "known_errors": "Our lab check was on OH, water and small molecules on oxides, half of them on TiO₂. r²SCAN missed 14 measured shifts between two lines of one element in one sample by 0.30 eV on average, or 11% of their mean size (HSE06 by 0.31 eV and PBEsol by 0.29 eV), and by 1.1 at most, and had the right sign in 14 of the 14 of 0.2 eV or more. It missed 4 distances between lines of unlike elements by 0.34 eV on average, or 0.16% (HSE06 by 0.26 eV and PBEsol by 0.53 eV), and by 0.5 at most. That met our own marks. It had no case like this one, with such a species on this sort of substrate, so these values' errors may be larger. A transition metal's own line in a compound is less sure: r²SCAN missed 6 measured shifts of Ti, Cr, Fe and Co between gases by 0.45 eV on average, or 18% (HSE06 by 0.30 eV). The scale of Mo and In is set in a metallic crystal, and carries over to other materials less well. On such scales r²SCAN's binding energies of gases were off from measurements by -0.1 to +0.1 eV for Sn, -1.2 to -0.3 eV for Ti, -1.1 to -0.3 eV for Cr, +0.3 to +0.4 eV for Fe and +0.2 to +0.9 eV for Co (at most 0.3%), and no other element was tested. A distance between such a line and another element's has that error too, and shifts between like compounds should be surer. On the molecules by which we chose the PAW files, r²SCAN's shifts differed on average from those of all-electron PySCF, whose whole core relaxes, by 0.17 eV for Mo (3%; 4 molecules; 0.04 eV in the final-state part alone), 0.03 eV for F (3%; 8 molecules; 0.01 eV in the final-state part alone), 0.04 eV for In (2%; 3 molecules; 0.08 eV in the final-state part alone) and 0.03 eV for O (2%; 8 molecules; 0.05 eV in the final-state part alone). In tests on a few insulators and semiconductors, a line moved by 0.03 eV on average and 0.16 at most with the holes twice as far apart, at the same coverage (21 holes, in PBEsol); by 0.03 eV on average and 0.10 at most with a thicker slab (9 holes, in PBEsol); by 0.01 eV on average and 0.08 at most with a finer k-mesh (15 holes, in PBEsol); by 0.03 eV on average and 0.13 at most with a cutoff of 600 eV and exact projectors (9 holes, in r²SCAN). Between our thin slabs of one compound, the distance of the substrate's own lines from each other varies by up to about 0.4 eV (0.7 in SrTiO₃). No shift of a surface species from a free molecule was checked against measurements, and such a one also has the error of the face's vacuum level. The lines are for this coverage, and include the field of the species in the other cells. In three PBEsol tests outside metals, a quarter of the coverage moved a line by 0.14 to 0.37 eV, or 14 to 27% of the species' change to the vacuum level. A line also depends on its structure: bonds 0.02 Å shorter moved one molecule's Hf 4f by 0.22 eV.", "substrate": {"about": "Its own lines are of a hole on one atom near the clean slab's middle, which is only 4 Å under its outermost atoms, moved by their initial-state shifts to the mean of that element's atoms there.", "binding_energy_eV": {"In 3d5/2": {"r²SCAN": 449.37, "HSE06": 449.38, "PBEsol": 449.3}, "O 1s": {"r²SCAN": 534.94, "HSE06": 534.9, "PBEsol": 535.11}}, "standard_deviation_of_those_atoms'_levels_in_r²SCAN_eV": {"In": 0.1, "O": 0.14}, "electronic_permittivity_in_the_slab's_middle_in_r²SCAN": 4.5, "change_of_the_vacuum_level_from_the_clean_face's_in_r²SCAN_eV": 0.26}, "lines": [{"line": "Mo 3d5/2", "atom": "Mo1", "which_is": "Mo in F5Mo, bonded to 5 F, and to O of the surface", "atoms_like_it_with_itself": 1, "bond_lengths_ang": {"F": [1.83, 1.83, 1.93, 1.94, 2.07], "surface O": [1.66]}, "height_over_the_clean_face's_outermost_heavy_atom_ang": 2.3, "rerun": "So r²SCAN and HSE06 were run again from r²SCAN's own ground state, which stops sooner, with less of that transfer, and those are the values here. Where a transfer is real, the first value may be the better one. PBEsol's correction for the images takes the new dipole too. At first r²SCAN gave 238.73 eV.", "doubt": "Its energy was slow to settle, probably as electrons drifted into a level that the hole pulls down. So every functional's value may include some or all of that transfer, and a measured line may be split, or lie higher. The functionals differ by over 1 eV, which is far more than usual.", "binding_energy_eV": {"r²SCAN": 239.09, "HSE06": 240.21, "PBEsol": 238.45}, "shifts": [{"from": "free MoF6's Mo bonded to 6 F", "eV": {"r²SCAN": -4.58, "HSE06": -4.62, "PBEsol": -4.46}, "initial-state_part_in_r²SCAN_eV": -1.78, "final-state_part_in_r²SCAN_eV": -2.8}], "in_r²SCAN": {"bader_charge_without_and_with_the_hole_e": [3.03, 2.69], "species'_gain_of_bader_electrons_with_the_hole": 1.01, "correction_for_the_hole's_images_already_included_eV": 1.7}}, {"line": "F 1s", "atom": "F2", "which_is": "F, bonded to 3 In of the surface", "atoms_like_it_with_itself": 1, "bond_lengths_ang": {"surface In": [2.23, 2.31, 2.31]}, "height_over_the_clean_face's_outermost_heavy_atom_ang": 0.0, "binding_energy_eV": {"r²SCAN": 689.65, "HSE06": 689.53, "PBEsol": 689.59}, "shifts": [{"from": "free MoF6's F bonded to Mo", "eV": {"r²SCAN": -3.49, "HSE06": -3.68, "PBEsol": -3.51}, "initial-state_part_in_r²SCAN_eV": -2.2, "final-state_part_in_r²SCAN_eV": -1.29}], "in_r²SCAN": {"bader_charge_without_and_with_the_hole_e": [-0.78, -0.04], "species'_gain_of_bader_electrons_with_the_hole": 0.28, "correction_for_the_hole's_images_already_included_eV": 1.74}}, {"line": "F 1s", "atom": "F3", "which_is": "F in F5Mo, bonded to Mo, and to In of the surface", "atoms_like_it_with_itself": 1, "bond_lengths_ang": {"Mo": [2.07], "surface In": [2.17]}, "height_over_the_clean_face's_outermost_heavy_atom_ang": 0.9, "binding_energy_eV": {"r²SCAN": 690.17, "HSE06": 690.15, "PBEsol": 690.07}, "shifts": [{"from": "free MoF6's F bonded to Mo", "eV": {"r²SCAN": -2.97, "HSE06": -3.06, "PBEsol": -3.03}, "initial-state_part_in_r²SCAN_eV": -2.07, "final-state_part_in_r²SCAN_eV": -0.9}], "in_r²SCAN": {"bader_charge_without_and_with_the_hole_e": [-0.75, -0.02], "species'_gain_of_bader_electrons_with_the_hole": 0.3, "correction_for_the_hole's_images_already_included_eV": 1.93}}, {"line": "F 1s", "atom": "F4", "which_is": "F in F5Mo, bonded to Mo, and to In of the surface", "atoms_like_it_with_itself": 2, "bond_lengths_ang": {"Mo": [1.93], "surface In": [2.3]}, "height_over_the_clean_face's_outermost_heavy_atom_ang": 1.1, "doubt": "Its energy was slow to settle, probably as electrons drifted into a level that the hole pulls down. So every functional's value may include some or all of that transfer, and a measured line may be split, or lie higher. ", "binding_energy_eV": {"r²SCAN": 691.15, "HSE06": 691.17, "PBEsol": 691.03}, "shifts": [{"from": "free MoF6's F bonded to Mo", "eV": {"r²SCAN": -2.0, "HSE06": -2.04, "PBEsol": -2.07}, "initial-state_part_in_r²SCAN_eV": -0.91, "final-state_part_in_r²SCAN_eV": -1.09}], "in_r²SCAN": {"bader_charge_without_and_with_the_hole_e": [-0.67, 0.0], "species'_gain_of_bader_electrons_with_the_hole": 0.25, "correction_for_the_hole's_images_already_included_eV": 1.96}}, {"line": "F 1s", "atom": "F5", "which_is": "F in F5Mo, bonded to Mo", "atoms_like_it_with_itself": 2, "bond_lengths_ang": {"Mo": [1.83]}, "height_over_the_clean_face's_outermost_heavy_atom_ang": 3.0, "rerun": "So r²SCAN and HSE06 were run again from r²SCAN's own ground state, which stops sooner, with less of that transfer, and those are the values here. Where a transfer is real, the first value may be the better one. PBEsol's correction for the images takes the new dipole too. At first r²SCAN gave 690.88 eV.", "doubt": "Its energy was slow to settle, probably as electrons drifted into a level that the hole pulls down. So every functional's value may include some or all of that transfer, and a measured line may be split, or lie higher. ", "binding_energy_eV": {"r²SCAN": 691.17, "HSE06": 691.23, "PBEsol": 691.04}, "shifts": [{"from": "free MoF6's F bonded to Mo", "eV": {"r²SCAN": -1.97, "HSE06": -1.98, "PBEsol": -2.05}, "initial-state_part_in_r²SCAN_eV": -0.67, "final-state_part_in_r²SCAN_eV": -1.3}], "in_r²SCAN": {"bader_charge_without_and_with_the_hole_e": [-0.55, 0.06], "species'_gain_of_bader_electrons_with_the_hole": 0.44, "range_of_the_like_atoms'_initial-state_shifts_from_this_one_eV": [0.0, 0.05], "correction_for_the_hole's_images_already_included_eV": 2.02}}, {"line": "In 3d5/2", "atom": "In6", "which_is": "surface In bonded to 4 O, and to 2 F of the species", "atoms_like_it_with_itself": 1, "bond_lengths_ang": {"O": [2.11, 2.12, 2.13, 2.13], "species F": [2.26, 2.31]}, "height_over_the_clean_face's_outermost_heavy_atom_ang": -1.0, "binding_energy_eV": {"r²SCAN": 449.8, "HSE06": 449.84, "PBEsol": 449.71}, "shifts": [{"from": "the substrate's own line", "eV": {"r²SCAN": 0.43, "HSE06": 0.46, "PBEsol": 0.42}, "initial-state_part_in_r²SCAN_eV": 0.22, "final-state_part_in_r²SCAN_eV": 0.21}], "in_r²SCAN": {"bader_charge_without_and_with_the_hole_e": [1.97, 2.42], "correction_for_the_hole's_images_already_included_eV": 1.69}}, {"line": "O 1s", "atom": "O7", "which_is": "surface O bonded to Mo of the species", "atoms_like_it_with_itself": 1, "bond_lengths_ang": {"species Mo": [1.66]}, "height_over_the_clean_face's_outermost_heavy_atom_ang": 3.4, "rerun": "So r²SCAN and HSE06 were run again from r²SCAN's own ground state, which stops sooner, with less of that transfer, and those are the values here. Where a transfer is real, the first value may be the better one. PBEsol's correction for the images takes the new dipole too. At first r²SCAN gave 537.16 eV.", "doubt": "Its energy was slow to settle, probably as electrons drifted into a level that the hole pulls down. So every functional's value may include some or all of that transfer, and a measured line may be split, or lie higher. ", "binding_energy_eV": {"r²SCAN": 537.37, "HSE06": 537.79, "PBEsol": 537.26}, "shifts": [{"from": "the substrate's own line", "eV": {"r²SCAN": 2.43, "HSE06": 2.89, "PBEsol": 2.15}, "initial-state_part_in_r²SCAN_eV": 2.35, "final-state_part_in_r²SCAN_eV": 0.08}], "in_r²SCAN": {"bader_charge_without_and_with_the_hole_e": [-0.68, -0.47], "correction_for_the_hole's_images_already_included_eV": 1.86}}, {"line": "In 3d5/2", "atom": "In8", "which_is": "surface In bonded to 5 O, and to F of the species", "atoms_like_it_with_itself": 4, "bond_lengths_ang": {"O": [2.08, 2.12, 2.19, 2.22, 2.24], "species F": [2.31]}, "height_over_the_clean_face's_outermost_heavy_atom_ang": -1.2, "binding_energy_eV": {"r²SCAN": 449.57, "HSE06": 449.59, "PBEsol": 449.49}, "shifts": [{"from": "the substrate's own line", "eV": {"r²SCAN": 0.2, "HSE06": 0.21, "PBEsol": 0.2}, "initial-state_part_in_r²SCAN_eV": 0.03, "final-state_part_in_r²SCAN_eV": 0.17}], "in_r²SCAN": {"bader_charge_without_and_with_the_hole_e": [1.95, 2.39], "range_of_the_like_atoms'_initial-state_shifts_from_this_one_eV": [-0.33, 0.04], "correction_for_the_hole's_images_already_included_eV": 1.65}}], "agreement_of_the_functionals": {"shifts_whose_sign_they_agree_on": 8, "shifts_whose_sign_they_disagree_on": 0, "their_mean_span": "0.17 eV, or 8% of the shifts' mean size"}, "clean_face's_top_atoms'_binding_energies_in_r²SCAN_eV": ["O bonded to 3 In, 0.0 Å deep: 534.11", "In bonded to 6 O, 0.8 Å deep: 448.85", "In bonded to 6 O, 1.1 Å deep: 449.18", "In bonded to 5 O, 0.9 Å deep: 449.55", "O bonded to 4 In, 1.8 Å deep: 534.76", "O bonded to 3 In, 0.4 Å deep: 534.51", "O bonded to 3 In, 0.5 Å deep: 534.94"], "structure": {"about": "In Å, with z along the outward normal. The atoms with lines are numbered, and the rest of the species and the slab's nearest atoms follow.", "cell_ang": [[14.324, 0.0, 0.0], [-7.162, 12.405, 0.0], [0.0, 0.0, 22.0]], "atoms": ["Mo1 0.00 0.00 0.00", "F2 -2.06 3.09 -2.27", "F3 1.31 0.70 -1.44", "F4 -0.08 -1.50 -1.20", "F5 0.18 1.68 0.69", "In6 -2.26 1.02 -3.27", "O7 -1.12 -0.60 1.07", "In8 -0.31 3.95 -3.52", "F -1.31 0.70 -1.25", "F 1.52 -0.69 0.75", "O 1.55 3.28 -2.86", "O -0.48 1.81 -4.08", "O -1.71 -0.91 -3.95", "O -0.09 5.89 -2.68", "O -3.70 2.19 -4.32", "O -4.00 -0.06 -2.69", "In 1.64 1.27 -3.51", "O -2.09 4.90 -4.36", "In -3.81 4.09 -3.21", "O 0.18 4.02 -5.71", "In -0.17 -2.28 -3.36", "O 1.51 -0.82 -3.83", "O 1.51 -3.40 -2.83", "O -1.94 -3.41 -2.80", "In -1.94 6.77 -3.28", "In -5.55 1.23 -3.38", "In -3.54 -2.06 -3.17", "O -3.68 6.02 -2.35", "In -1.69 4.86 -6.45", "In -0.15 1.96 -6.25", "O -5.49 3.11 -2.32", "O 3.77 1.89 -3.66"]}, "run_times": ["the ground state of a slab in VASP, in PBEsol and then r²SCAN and then HSE06, with its answer to a field (127 atoms): 6,251 s on 16 vCPUs (AMD EPYC).", "a core hole of a slab in VASP, in PBEsol and then r²SCAN and then HSE06, 8 runs (127 atoms): 2,409 to 6,352 s each on 16 vCPUs (AMD EPYC, Intel Xeon).", "a core hole of a slab in VASP, in r²SCAN and then HSE06, 3 runs (127 atoms): 4,410 to 6,152 s each on 16 vCPUs (Intel Xeon)."]}